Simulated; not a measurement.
{"formula": "Ca8NiPd2", "space_group": "Cm", "property": "plasma frequency and Fermi velocity", "method": {"name": "r²SCAN", "program": "The DFT code and BoltzTraP2 26.3.1", "known_error": "In our tests on 28 metals, its plasma frequencies missed the measured ones by 13% in the median and were mostly too high, most of all in the magnets Fe and FeSn, at 1.7 and 2.6 times the measured."}, "notes": ["BoltzTraP2 interpolated the bands from 492 irreducible k-points. The sums over the Fermi surface are at 300 K, without spin–orbit coupling. The plasma frequency is Drude's, unscreened. All electrons are taken to have one mean free path λ, which isn't calculated. Correlations that make electrons heavier are left out."], "values": {"plasma_frequency_eV": 2.5, "rms_fermi_velocity_1e5_m_per_s": 4.02, "resistivity_times_mean_free_path_1e-16_ohm_m2": 33.4, "lowest_plasma_frequency_eV": 2.26, "highest_plasma_frequency_eV": 2.67, "resistivity_times_mean_free_path_along_best_axis_1e-16_ohm_m2": 28.2, "resistivity_times_mean_free_path_along_worst_axis_1e-16_ohm_m2": 40.8}, "structure": {"cell": {"a": 8.686, "b": 12.927, "c": 6.378, "beta": 109.39}, "sites": [["Ca", "2a", 0, 0, 0], ["Ca", "2a", 0.2905, 0, 0.6208], ["Ca", "4b", 0.1373, 0.2946, 0.7959], ["Ca", "4b", 0.3509, 0.369, 0.3899], ["Ca", "4b", 0.4366, 0.133, 0.1869], ["Ni", "2a", 0.6386, 0, 0.0123], ["Pd", "4b", 0.1534, 0.1848, 0.3199]], "relaxed_in": "r²SCAN", "starting_structure": "a calculated one from the Alexandria database"}, "ground_state": {"method": "r²SCAN", "program": "dft", "energy_above_hull_meV_per_atom": 99, "magnetic_order": "none"}, "notes_on_the_results": {"notes": ["The plasma frequency is 2.67 eV at 7° from c, 2.54 along b and 2.26 at 7° from the normal to the bc plane, with a root mean square of 2.50. On their own k-mesh, these sums have 0.45 states per eV and atom at the Fermi level.", "The resistivity times λ is 28.2 × 10⁻¹⁶ Ω m² at 4° from c, 33.6 along b and 40.8 at 4° from the normal to the bc plane, with a harmonic mean of 33.4."]}, "run_times": {"this_property": ["r²SCAN single point with band energies, 5 runs (11 atoms, 150 k-points): from 21 s (bands at 69 k-points) to 59 s (bands at 492 k-points) on 16 vCPUs (Intel Xeon), summing to 3.7 min.", "BoltzTraP2, band interpolation and Boltzmann transport, 3 runs (11 atoms, 6 bands): from 3 s (69 irreducible k-points) to 3 s (492 irreducible k-points) on 4 vCPUs (AMD EPYC), summing to 9 s.", "Together these used 59 vCPU-minutes."]}}